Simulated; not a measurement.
{"formula": "TlLuGeTe3", "space_group": "P2_1/m", "property": "electric field gradients and quadrupole couplings", "method": {"name": "r²SCAN+rVV10", "program": "dft", "known_error": "In our tests on 74 crystals, 83 quadrupole couplings of various elements lay typically 10% from the measured ones, and within 25% four times in five, though small ones can be far off."}, "notes": ["The gradients are for atoms at rest. Vzz is the tensor's principal value of largest size. A coupling is the size of eQVzz/h, for the isotope's tabulated quadrupole moment Q (Stone, IAEA, INDC(NDS)-0833, 2021). A site's number counts its element's sites in the structure's order.", "Spin–orbit coupling is left out, which can move the gradients at and beside Tl, Lu and Te. In our tests it moved some heavy elements' by next to nothing, and Bi's in Bi₂Se₃ by over half.", "We haven't compared a gradient at Tl with measurement, so the known error doesn't cover it.", "The remaining notes are on the crystal's structure and ground state.", "Without spin–orbit coupling, a narrow gap in r²SCAN+rVV10 of a compound of Sb, Te, Hg or Tl can be too wide as well as too narrow.", "With spin–orbit coupling a gap in r²SCAN+rVV10 is usually too narrow, so it needn't be nearer the real one than the gap without."], "values": {"sites": {"Tl": {"Vzz_1e21_V_per_m2": 7.71, "asymmetry": 0.63}, "Lu": {"Vzz_1e21_V_per_m2": -3.06, "asymmetry": 0.35, "isotope": "175Lu", "quadrupole_coupling_size_MHz": 258, "highest_NQR_line_MHz": 54.6}, "Ge": {"Vzz_1e21_V_per_m2": -4.61, "asymmetry": 0.55, "Vzz_axis": "at 29° to its shortest bond (to Te)", "isotope": "73Ge", "quadrupole_coupling_size_MHz": 21.8, "highest_NQR_line_MHz": 3.55}, "Te1": {"Vzz_1e21_V_per_m2": 36.2, "asymmetry": 0.21}, "Te2": {"Vzz_1e21_V_per_m2": 6.28, "asymmetry": 0.55}, "Te3": {"Vzz_1e21_V_per_m2": -30.2, "asymmetry": 0.52}}}, "structure": {"cell": {"a": 8.757, "b": 4.186, "c": 11.282, "beta": 107.26}, "sites": [["Tl", "2e", 0.2366, 0.25, 0.2867], ["Lu", "2e", 0.6366, 0.25, 0.1586], ["Ge", "2e", 0.1213, 0.25, 0.5526], ["Te", "2e", 0.1034, 0.25, 0.7863], ["Te", "2e", 0.6218, 0.25, 0.8906], ["Te", "2e", 0.6585, 0.25, 0.4318]], "relaxed_in": "r²SCAN+rVV10", "starting_structure": "a calculated one from the Open Quantum Materials Database"}, "ground_state": {"method": "r²SCAN+rVV10", "program": "dft", "energy_above_hull_meV_per_atom": 33, "magnetic_order": "none"}, "notes_on_the_results": {"notes": ["By Löwdin's projections, Ge's p orbital along the axis of Vzz holds 0.81 electrons, and the two across it 0.74 each on average. These counts move charge from anions to cations, so they compare only between sites with like neighbours, and to about 0.03 electron. In our tests an imbalance of under 0.2 electron followed the gradient poorly."]}, "run_times": {"this_property": ["r²SCAN+rVV10 single point with electric field gradients (12 atoms, 108 k-points): 16 s on 16 vCPUs (Intel Xeon).", "r²SCAN+rVV10 single point (12 atoms, 108 k-points): 19 s on 16 vCPUs (Intel Xeon).", "Together these used 9.3 vCPU-minutes."]}}